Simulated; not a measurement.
{"material": "amorphous Al₈₉Si₁₁ oxynitride with 42% N", "family": "amorphous high-κ oxides", "design": {"base": "Al", "second": "Si", "second_percent": 11, "third": null, "third_percent": 0, "fourth": null, "fourth_percent": 0, "nitrogen": 42}, "nominal_atomic_percent": {"Al": 38.95, "N": 23.62, "O": 32.62, "Si": 4.81}, "method": "One cell of this glass, which learned potentials quenched from the melt and DFT then relaxed. One cell's values scatter about the glass's. Springs kept the hot anions from pairing. So fast a quench leaves more disorder than a real glass has, and the composition may really crystallise or unmix. VASP then calculated the cells in r²SCAN+rVV10 at one k-point, without spin. A cell counts as relaxed if no force is over 0.15 eV/Å. A learned potential proposes how the ions follow a strain or a field, and directions in which it slides are pinned. That can leave one cell's modulus a fifth too high. The moduli are Voigt's averages, an upper bound. Neighbours are counted within 1.32 times the cation's usual distance to its three nearest anions, and their means are over the cations. The mean bond length averages each kind of bond's median. The formation energy is from the elements' crystals and molecules, whose runs had their own cutoff and k-meshes, with no correction. The electrons' responses are plain r²SCAN's. The spectrum is of independent electrons on a finer mesh, with the empty bands raised by HSE06's shift. Tauc's line is fitted where α is 30,000 to 200,000 per cm, and no gap is given where it ends well below the cells' lowest transitions. The index is at 633 nm, from ε∞ in a finite field, with that spectrum's dispersion.", "check_against_measurements": {"summary": "Against measurements on dense films and bulk glasses of oxides and oxynitrides, this method's mean error, and its root-mean-square error in a change, were: density 1% low and 5% (45 cases); Young's modulus 18% low and 21% (29 cases); index 1% high and 3% (34 cases); dielectric constant κ 3% low and 37% (76 cases); Tauc gap 13% low and 23% (31 cases, and 1 with no value). Over amorphous materials of all sorts, they were 1% high and 2% for 50 bond lengths, and 1% high and 13% for 53 coordination numbers. No formation energy or thermal conductivity was compared.", "properties": {"density": {"bar": "met", "least_change_taken_as_resolved": "12%"}, "Young's modulus": {"bar": "missed, with an error in a change of 21% (23% among films), against a bar of 11% and 64% for predicting no change", "least_change_taken_as_resolved": "26%"}, "refractive index": {"bar": "missed, with an error in a change of 4.1% among films, against a bar of 3.5% and 19% for predicting no change", "least_change_taken_as_resolved": "7%"}, "dielectric constant κ": {"bar": "missed, with an error in a change of 37% (45% among films), against a bar of 15% and 90% for predicting no change", "least_change_taken_as_resolved": "57%"}, "Tauc gap": {"bar": "missed, with an error in a change of 23%, against a bar of 9% and 39% for predicting no change", "least_change_taken_as_resolved": "26%"}, "mean bond length": {"bar": "missed, with an error in a change of 2.7% among films, against a bar of 2% and 22% for predicting no change", "least_change_taken_as_resolved": "4%"}, "mean coordination number": {"bar": "missed, with an error in a change of 13% (15% among films), against a bar of 10% and 69% for predicting no change", "least_change_taken_as_resolved": "17%"}}}, "atoms_in_the_cell": {"Al": 41, "N": 25, "O": 34, "Si": 5}, "density_g_per_cm3": 3.068, "youngs_modulus_gpa": 167.75, "mean_coordination": 4.261, "mean_bond_length_angstrom": 1.832, "formation_energy_ev_per_atom": -2.306, "bulk_modulus_gpa": 136.686, "shear_modulus_gpa": 64.746, "failures": [], "structure_from_the_learned_potential": {"cubic_cell_side_angstrom": 10.504, "positions_angstrom": {"Al": [[4.286, 2.115, 3.242], [3.137, 8.042, 2.645], [6.1, 0.445, 8.848], [3.147, 6.99, 10.157], [4.271, 6.891, 5.486], [6.566, 0.516, 1.272], [3.719, 1.439, 0.301], [0.852, 0.742, 7.923], [5.394, 5.541, 3.394], [8.338, 5.17, 2.811], [8.566, 2.258, 3.509], [3.904, 8.693, 7.393], [4.99, 8.592, 10.173], [7.89, 8.427, 0.484], [2.11, 9.352, 10.201], [1.746, 0.278, 2.591], [2.21, 1.916, 5.717], [2.114, 4.817, 6.263], [0.556, 10.246, 5.023], [8.808, 0.554, 9.289], [9.599, 3.143, 8.441], [4.762, 3.933, 6.648], [10.231, 4.375, 5.232], [8.783, 8.65, 5.946], [0.622, 4.709, 0.844], [6.829, 0.346, 4.305], [6.333, 8.029, 5.213], [8.64, 5.361, 10.48], [1.794, 5.997, 3.606], [1.09, 1.792, 0.106], [2.874, 4.153, 9.261], [3.851, 10.041, 4.822], [3.299, 5.0, 1.691], [10.428, 7.496, 1.661], [6.16, 5.75, 0.351], [10.422, 8.393, 9.117], [6.111, 3.449, 1.589], [7.506, 8.011, 8.489], [7.436, 5.515, 5.856], [1.027, 7.391, 6.314], [4.061, 1.438, 7.516]], "N": [[8.331, 1.939, 7.82], [10.088, 4.594, 9.619], [2.126, 0.381, 0.729], [7.771, 1.659, 5.303], [6.576, 4.043, 6.563], [8.956, 8.532, 1.915], [10.489, 10.41, 3.317], [0.011, 0.921, 6.294], [0.178, 7.046, 7.928], [2.366, 1.948, 3.237], [7.571, 6.838, 10.003], [3.377, 8.523, 9.101], [8.778, 9.174, 9.447], [9.71, 4.401, 7.043], [7.731, 9.191, 4.513], [10.112, 3.133, 3.816], [1.706, 4.555, 2.522], [10.378, 1.593, 9.275], [7.802, 0.645, 2.684], [5.158, 1.734, 1.491], [1.029, 5.892, 5.25], [6.058, 6.261, 4.885], [9.658, 5.732, 1.547], [3.681, 6.323, 3.159], [2.366, 5.422, 0.082]], "O": [[3.417, 8.318, 0.947], [4.942, 6.799, 10.179], [3.777, 5.258, 6.051], [10.502, 8.652, 5.613], [0.4, 2.842, 1.319], [5.096, 0.726, 4.149], [1.348, 7.483, 2.738], [3.957, 2.471, 5.909], [2.968, 9.665, 3.215], [4.198, 10.271, 6.68], [5.271, 7.74, 6.792], [8.691, 5.341, 4.579], [4.44, 0.808, 9.307], [5.915, 1.503, 7.424], [8.355, 9.999, 6.994], [7.603, 3.481, 2.674], [4.833, 4.552, 0.904], [7.863, 7.34, 6.753], [2.762, 7.824, 6.22], [2.3, 1.597, 7.568], [7.218, 4.259, 0.209], [6.7, 5.883, 2.188], [2.223, 0.188, 5.269], [2.589, 2.719, 10.248], [1.737, 4.824, 7.997], [6.114, 9.173, 8.788], [6.244, 9.269, 0.868], [1.041, 9.7, 8.691], [4.995, 3.765, 3.267], [4.752, 8.526, 4.498], [1.406, 3.414, 5.608], [0.803, 8.085, 0.154], [4.188, 3.585, 8.269], [7.254, 0.924, 10.13]], "Si": [[8.885, 0.965, 6.483], [1.046, 3.039, 2.924], [8.912, 9.787, 2.994], [0.09, 5.379, 8.143], [7.076, 2.49, 6.758]]}}, "structure_relaxed_by_dft": {"cubic_cell_side_angstrom": 10.504, "positions_angstrom": {"Al": [[4.289, 2.118, 3.254], [3.149, 8.042, 2.642], [6.087, 0.442, 8.856], [3.147, 6.99, 10.142], [4.288, 6.892, 5.503], [6.556, 0.512, 1.282], [3.715, 1.439, 0.305], [0.857, 0.749, 7.914], [5.392, 5.541, 3.384], [8.342, 5.162, 2.81], [8.562, 2.263, 3.516], [3.93, 8.705, 7.396], [4.978, 8.591, 10.186], [7.886, 8.42, 0.475], [2.114, 9.348, 10.203], [1.742, 0.276, 2.6], [2.237, 1.922, 5.664], [2.121, 4.813, 6.261], [0.557, 10.237, 5.035], [8.799, 0.561, 9.298], [9.595, 3.141, 8.445], [4.769, 3.936, 6.643], [10.229, 4.38, 5.238], [8.785, 8.636, 5.95], [0.623, 4.709, 0.849], [6.826, 0.352, 4.306], [6.34, 8.034, 5.177], [8.639, 5.359, 10.475], [1.801, 6.003, 3.613], [1.086, 1.795, 0.108], [2.879, 4.157, 9.263], [3.852, 10.036, 4.824], [3.296, 5.01, 1.679], [10.43, 7.494, 1.663], [6.16, 5.747, 0.343], [10.418, 8.4, 9.111], [6.109, 3.449, 1.587], [7.49, 8.011, 8.475], [7.428, 5.525, 5.854], [1.043, 7.398, 6.32], [4.057, 1.452, 7.513]], "N": [[8.325, 1.931, 7.831], [10.096, 4.588, 9.625], [2.12, 0.384, 0.737], [7.762, 1.664, 5.311], [6.585, 4.056, 6.587], [8.951, 8.528, 1.909], [10.485, 10.404, 3.324], [10.497, 0.911, 6.298], [0.185, 7.044, 7.932], [2.365, 1.951, 3.268], [7.575, 6.832, 9.988], [3.378, 8.518, 9.093], [8.769, 9.174, 9.443], [9.721, 4.388, 7.051], [7.742, 9.187, 4.501], [10.104, 3.148, 3.816], [1.705, 4.561, 2.518], [10.376, 1.592, 9.274], [7.805, 0.645, 2.69], [5.147, 1.734, 1.498], [1.031, 5.897, 5.256], [6.056, 6.264, 4.875], [9.655, 5.732, 1.546], [3.679, 6.318, 3.136], [2.36, 5.425, 0.076]], "O": [[3.412, 8.321, 0.941], [4.942, 6.796, 10.182], [3.783, 5.266, 6.061], [10.504, 8.644, 5.615], [0.405, 2.835, 1.33], [5.096, 0.723, 4.15], [1.348, 7.484, 2.74], [3.975, 2.479, 5.889], [2.971, 9.665, 3.213], [4.212, 10.28, 6.673], [5.296, 7.755, 6.783], [8.686, 5.344, 4.582], [4.424, 0.808, 9.31], [5.906, 1.516, 7.443], [8.329, 9.982, 6.984], [7.596, 3.477, 2.673], [4.828, 4.547, 0.905], [7.87, 7.32, 6.749], [2.782, 7.828, 6.224], [2.3, 1.602, 7.534], [7.216, 4.251, 0.198], [6.7, 5.873, 2.177], [2.223, 0.179, 5.271], [2.586, 2.719, 10.244], [1.747, 4.828, 7.997], [6.096, 9.169, 8.796], [6.234, 9.265, 0.875], [1.046, 9.704, 8.686], [5.002, 3.762, 3.278], [4.75, 8.52, 4.49], [1.42, 3.418, 5.588], [0.789, 8.095, 0.156], [4.174, 3.567, 8.255], [7.244, 0.917, 10.142]], "Si": [[8.869, 0.953, 6.494], [1.046, 3.048, 2.936], [8.906, 9.772, 3.003], [0.097, 5.376, 8.147], [7.072, 2.495, 6.773]]}}, "run_times": ["melt and quench on the learned potential PET-MAD-S 1.6 (with VASP's single points, to correct its pressure), 6 runs (103 to 105 atoms): 6,533 to 9,240 s each on 4 vCPUs (AMD EPYC).", "r²SCAN+rVV10 relaxation in VASP, 6 runs (103 to 105 atoms): 144 to 277 s each on 16 vCPUs (Intel Xeon).", "r²SCAN response to a field in VASP, 4 runs (103 to 105 atoms): 345 to 1,099 s each on 16 vCPUs (AMD EPYC, Intel Xeon).", "r²SCAN+rVV10 force constants in VASP, 4 runs (103 to 105 atoms): 366 to 883 s each on 16 vCPUs (AMD EPYC, Intel Xeon).", "r²SCAN+rVV10 elastic constants in VASP, 6 runs (103 to 105 atoms): 535 to 781 s each on 16 vCPUs (AMD EPYC, Intel Xeon).", "HSE06 levels in VASP, 4 runs (103 to 105 atoms): 96 to 277 s each on 16 vCPUs (AMD EPYC, Intel Xeon).", "r²SCAN optical spectrum in VASP, 4 runs (103 to 105 atoms): 264 to 604 s each on 16 vCPUs (AMD EPYC, Intel Xeon)."]}